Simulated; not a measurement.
{"material": "Y₃Si₅ on 4H-SiC(000-1)", "family": "contacts to silicon carbide", "design": {"semiconductor": "4H-SiC", "face": "(000-1)", "contact": "Y3Si5"}, "name": "Y₃Si₅ on 4H-SiC(000-1)", "semiconductor": "4H-SiC", "semiconductor_face": "(000-1)", "contact": "Y3Si5", "contact_structure": "AlB₂ type with ordered vacancies", "contact_space_group": "P-62m", "spin": "none, so any magnetic order is left out", "terminating_element": null, "segregated_element": null, "method": "Periodic cells of alternating semiconductor and contact, each with two interfaces and its own orientation of the contact, which takes the strain. The learned potential PET-MAD chose each cell's endings and arrangement. Our DFT code then relaxed all but the semiconductor's middle in r²SCAN (PAW, 480 eV). A barrier joins r²SCAN's Fermi level to the bulk's HSE06 band edges through the electrostatic potential in that middle, with spin–orbit coupling in the valence edge. It is the named face's, and the interface energy is the mean of that face's and the opposite one's. The interface energy is against the bulk semiconductor and the strained contact, whose strain energy is the learned potential's, at the chemical potentials given, which are in the middle of any range that is left free, and against the pure element for any added atoms. That with no reservoir has each cell at the potentials that favour it least, of those that the two crystals allow. A relaxation has settled once its forces are under 0.12 eV/Å and the next step promises under 0.03 eV, or once they are under 0.35 eV/Å and two steps have gained under 0.03 eV.", "check_against_measurements": {"summary": "This method failed its comparison with measurements on such contacts. Against 8 published barriers of cleanly laid or reacted contacts on bare 6H-SiC, it was 0.39 eV off (root mean square), and 0.18 eV too high on average. Seven more, on oxygen-covered 3C-SiC, were 0.71 eV too low. Over all 15, the difference between two contacts was 0.51 eV off, which is worse than the 0.41 eV of predicting none, and had the right sign in only 12 of 23 pairs that differ by 0.2 eV or more. Most compounds, and interface energies, are unchecked. The calculated gaps are 0.11 to 0.14 eV under the measured ones in Hara's thesis (Kyoto University). So these values are this method's, and aren't known to be a real contact's.", "properties": {}}, "notes": ["on this polar face the barrier is rough, as the potential's slope in the semiconductor's middle is followed in a straight line to the face", "every interface is clean and at 0 K; the search lets the outer 3 to 4 Å of each crystal mix, which for a reactive metal can take up most or all of the contact, as that may be only 11 Å thick", "the search is short and can miss the lowest arrangement, and the barriers have no image lowering or band bending", "the k-mesh is shifted to leave out the zone's centre, so states at a band's very edge aren't sampled; a negative barrier means that the Fermi level lies in the band, and its size is rough", "VASP supplied the band edges' small steps from the k-mesh to the true extrema, and the spin–orbit shift", "the search could add or remove outer atoms, so the element that meets the contact needn't be the one that usually ends this face"], "electron_barrier_eV": 2.16, "hole_barrier_eV": 0.98, "hse06_band_gap_eV": 3.14, "interface_energy_J_per_m2": 1.86, "interface_energy_with_no_reservoir_J_per_m2": 1.96, "values_are": "means over the cells", "cells_without_a_result": 0, "barrier_standard_error_eV": 0.19, "barrier_standard_error_is": "from the 0.27 eV by which such a contact's cells usually scatter", "chemical_potentials_against_the_elements_eV": {"Si": -0.36, "C": -0.36, "Y": -1.33}, "cells": [{"contact_face": "(11-21)", "contact_strains_percent": [7.0, 0.1], "area_angstrom2": 65.5, "formula": "C72Si97Y15", "electron_barrier_eV": 2.28, "hole_barrier_eV": 0.85, "interface_energy_J_per_m2": 1.66, "rough_electron_barrier_at_the_opposite_face_eV": 0.94, "k_mesh": [4, 4, 1], "largest_force_eV_per_angstrom": 0.038, "relaxation_settled": true, "thickest_mixed_layer_angstrom": 0.0, "contact_atoms": 39, "contact_atoms_over_3.6_angstrom_from_the_semiconductors": 24, "structure_from_the_learned_potential": {"lattice_angstrom": [[6.152, 5.327, 0.0], [-6.152, 5.327, 0.0], [3.694, -1.781, 35.666]], "species": ["Si", "Si", "Y", "Y", "Y", "Si", "Si", "Si", "Y", "Si", "Si", "Y", "Y", "Si", "Si", "Si", "Si", "Si", "Si", "Si", "Si", "Si", "Si", "C", "C", "C", "C", "C", "C", "C", "C", "Si", "Si", "Si", "Si", "Si", "Si", "Si", "Si", "C", "C", "C", "C", "C", "C", "C", "C", "Si", "Si", "Si", "Si", "Si", "Si", "Si", "Si", "C", "C", "C", "C", "C", "C", "C", "C", "Si", "Si", "Si", "Si", "Si", "Si", "Si", "Si", "C", "C", "C", "C", "C", "C", "C", "C", "Si", "Si", "Si", "Si", "Si", "Si", "Si", "Si", "C", "C", "C", "C", "C", "C", "C", "C", "Si", "Si", "Si", "Si", "Si", "Si", "Si", "Si", "C", "C", "C", "C", "C", "C", "C", "C", "Si", "Si", "Si", "Si", "Si", "Si", "Si", "Si", "C", "C", "C", "C", "C", "C", "C", "C", "Si", "Si", "Si", "Si", "Si", "Si", "Si", "Si", "C", "C", "C", "C", "C", "C", "C", "C", "Si", "Si", "Si", "Si", "Si", "Si", "Si", "Si", "C", "C", "C", "C", "C", "C", "C", "C", "Si", "Si", "Si", "Si", "Y", "Y", "Y", "Si", "Si", "Si", "Y", "Y", "Y", "Si", "Si", "Si", "Si", "Si", "Si", "Y", "Y", "Y", "Si", "Si", "Si"], "cartesian_positions_angstrom": [[3.562, 3.704, -15.744], [-0.483, 3.68, -15.773], [1.54, 1.376, -15.304], [3.656, 6.724, -15.357], [-0.561, 6.728, -15.359], [-2.577, 4.493, -14.919], [-0.479, 9.813, -14.903], [1.53, 4.591, -14.796], [1.551, 8.791, -13.11], [-0.271, 0.574, -12.886], [-2.796, 5.906, -12.896], [-0.415, 3.577, -12.83], [3.483, 3.582, -12.822], [3.586, 6.711, -12.428], [-0.504, 6.719, -12.429], [1.54, 2.668, -10.564], [-3.074, 5.331, -10.401], [-6.15, 5.332, -10.402], [1.539, 7.965, -10.388], [3.108, 5.417, -10.37], [-0.027, 5.417, -10.374], [-1.622, 2.595, -10.341], [-1.449, 7.923, -10.341], [3.109, 3.564, -9.923], [-0.03, 3.564, -9.925], [-4.612, 6.242, -9.827], [0.019, 8.889, -9.741], [-3.092, 3.56, -9.741], [1.54, 6.207, -9.731], [4.65, 6.197, -9.671], [-1.57, 6.196, -9.673], [-0.009, 3.552, -7.928], [3.086, 3.551, -7.927], [-4.613, 6.227, -7.902], [0.008, 8.886, -7.852], [-3.082, 3.558, -7.852], [1.539, 6.217, -7.851], [4.625, 6.208, -7.816], [-1.547, 6.208, -7.817], [1.538, 4.424, -7.301], [-3.086, 7.118, -7.27], [0.012, 1.791, -7.269], [-4.613, 4.459, -7.253], [4.607, 4.427, -7.249], [-1.53, 4.427, -7.25], [0.001, 7.106, -7.242], [3.076, 7.106, -7.242], [0.007, 1.785, -5.357], [1.538, 4.432, -5.369], [-4.614, 4.45, -5.35], [-3.082, 7.112, -5.357], [4.61, 4.434, -5.348], [3.074, 7.106, -5.344], [-1.533, 4.435, -5.348], [0.002, 7.106, -5.344], [-4.614, 6.222, -4.725], [3.072, 3.553, -4.725], [-3.077, 3.555, -4.723], [-1.542, 6.217, -4.73], [0.002, 8.882, -4.723], [4.618, 6.217, -4.731], [0.004, 3.553, -4.725], [1.538, 6.209, -4.73], [-4.614, 6.215, -2.832], [3.076, 3.552, -2.832], [-3.076, 3.552, -2.832], [-1.538, 6.215, -2.832], [0.0, 8.879, -2.832], [4.614, 6.215, -2.832], [0.0, 3.552, -2.832], [1.538, 6.215, -2.832], [-3.076, 5.327, -2.209], [-1.538, 7.991, -2.209], [-1.538, 2.664, -2.209], [0.0, 5.327, -2.209], [1.538, 7.991, -2.209], [0.0, 0.0, -2.209], [1.538, 2.664, -2.209], [3.076, 5.327, -2.209], [-3.076, 5.327, -0.315], [-1.538, 7.991, -0.315], [-1.538, 2.664, -0.315], [0.0, 5.327, -0.315], [1.538, 7.991, -0.315], [0.0, 0.0, -0.315], [1.538, 2.664, -0.315], [3.076, 5.327, -0.315], [-4.614, 6.215, 0.315], [3.076, 3.552, 0.315], [-3.076, 3.552, 0.315], [-1.538, 6.215, 0.315], [0.0, 8.879, 0.315], [4.614, 6.215, 0.315], [0.0, 3.552, 0.315], [1.538, 6.215, 0.315], [-4.614, 6.215, 2.203], [3.076, 3.552, 2.203], [-3.076, 3.552, 2.203], [-1.538, 6.215, 2.203], [0.0, 8.879, 2.203], [4.614, 6.215, 2.203], [0.0, 3.552, 2.203], [1.538, 6.215, 2.203], [0.0, 1.776, 2.826], [1.538, 4.44, 2.826], [-4.614, 4.44, 2.826], [-3.076, 7.103, 2.826], [4.614, 4.44, 2.826], [3.076, 7.103, 2.826], [-1.538, 4.44, 2.826], [0.0, 7.103, 2.826], [0.003, 1.774, 4.726], [1.539, 4.436, 4.726], [-4.614, 4.44, 4.726], [-3.076, 7.104, 4.725], [4.612, 4.436, 4.726], [3.076, 7.108, 4.726], [-1.537, 4.44, 4.727], [-0.002, 7.102, 4.726], [-4.609, 6.213, 5.356], [3.075, 3.548, 5.359], [-3.076, 3.559, 5.358], [-1.544, 6.214, 5.355], [-0.0, 8.876, 5.354], [4.613, 6.213, 5.347], [-0.0, 3.548, 5.353], [1.539, 6.214, 5.346], [1.541, 6.214, 7.235], [4.611, 6.211, 7.237], [-4.603, 6.218, 7.255], [-1.551, 6.218, 7.255], [0.003, 8.868, 7.253], [-0.002, 3.541, 7.251], [-3.079, 3.566, 7.258], [3.075, 3.539, 7.264], [-0.007, 5.331, 7.831], [-6.141, 5.329, 7.842], [-1.555, 2.657, 7.845], [1.552, 7.984, 7.857], [3.074, 5.326, 7.857], [-1.533, 7.983, 7.871], [1.533, 2.653, 7.876], [-3.08, 5.336, 7.932], [-0.025, 5.287, 9.714], [0.029, 10.614, 9.728], [-1.562, 2.662, 9.745], [3.074, 5.279, 9.76], [1.56, 7.985, 9.765], [-1.523, 8.015, 9.801], [1.523, 2.69, 9.812], [-3.08, 5.314, 9.894], [-0.035, 3.548, 10.317], [4.636, 6.183, 10.314], [0.03, 8.873, 10.344], [1.515, 6.176, 10.335], [3.079, 3.541, 10.36], [-1.51, 6.214, 10.446], [-3.073, 3.535, 10.488], [-4.645, 6.225, 10.491], [5.032, 6.082, 12.149], [1.121, 6.032, 12.184], [-1.251, 6.653, 12.369], [1.228, 1.357, 12.435], [-1.08, 3.768, 12.456], [1.077, 9.086, 12.507], [3.127, 3.754, 12.74], [3.091, 6.788, 13.18], [-0.902, 8.119, 14.676], [-2.986, 3.072, 14.789], [-2.959, 5.973, 14.984], [5.167, 5.853, 15.126], [1.136, 5.92, 15.226], [-0.734, 3.524, 15.481], [3.147, 3.568, 15.644], [1.076, 9.003, 15.674], [-0.954, 5.061, 17.285], [-5.389, 5.242, 17.432], [3.45, 5.167, 17.406], [-0.923, 8.074, 17.766], [-3.006, 2.816, 17.758], [1.16, 2.822, 17.727], [-3.077, 5.771, 18.045], [1.182, 5.761, 18.119], [-0.9, 1.777, 19.671]]}, "structure_relaxed_in_r2scan": {"lattice_angstrom": [[6.152, 5.327, 0.0], [-6.152, 5.327, 0.0], [3.72, -1.77, 35.616]], "species": ["Si", "Si", "Y", "Y", "Y", "Si", "Si", "Si", "Y", "Si", "Si", "Y", "Y", "Si", "Si", "Si", "Si", "Si", "Si", "Si", "Si", "Si", "Si", "C", "C", "C", "C", "C", "C", "C", "C", "Si", "Si", "Si", "Si", "Si", "Si", "Si", "Si", "C", "C", "C", "C", "C", "C", "C", "C", "Si", "Si", "Si", "Si", "Si", "Si", "Si", "Si", "C", "C", "C", "C", "C", "C", "C", "C", "Si", "Si", "Si", "Si", "Si", "Si", "Si", "Si", "C", "C", "C", "C", "C", "C", "C", "C", "Si", "Si", "Si", "Si", "Si", "Si", "Si", "Si", "C", "C", "C", "C", "C", "C", "C", "C", "Si", "Si", "Si", "Si", "Si", "Si", "Si", "Si", "C", "C", "C", "C", "C", "C", "C", "C", "Si", "Si", "Si", "Si", "Si", "Si", "Si", "Si", "C", "C", "C", "C", "C", "C", "C", "C", "Si", "Si", "Si", "Si", "Si", "Si", "Si", "Si", "C", "C", "C", "C", "C", "C", "C", "C", "Si", "Si", "Si", "Si", "Si", "Si", "Si", "Si", "C", "C", "C", "C", "C", "C", "C", "C", "Si", "Si", "Si", "Si", "Y", "Y", "Y", "Si", "Si", "Si", "Y", "Y", "Y", "Si", "Si", "Si", "Si", "Si", "Si", "Y", "Y", "Y", "Si", "Si", "Si"], "cartesian_positions_angstrom": [[3.56, 3.729, -15.715], [-0.495, 3.722, -15.731], [1.544, 1.448, -15.336], [3.648, 6.768, -15.335], [-0.581, 6.776, -15.327], [-2.6, 4.518, -14.88], [-0.484, 9.846, -14.875], [1.525, 4.619, -14.818], [1.527, 8.857, -13.052], [-0.342, 0.603, -12.89], [-2.74, 5.923, -12.89], [-0.401, 3.603, -12.838], [3.468, 3.609, -12.84], [3.529, 6.734, -12.447], [-0.466, 6.735, -12.44], [1.539, 2.664, -10.597], [-3.064, 5.316, -10.41], [-6.161, 5.318, -10.414], [1.54, 7.953, -10.378], [3.092, 5.4, -10.379], [-0.014, 5.4, -10.377], [-1.625, 2.587, -10.357], [-1.447, 7.915, -10.354], [3.109, 3.551, -9.907], [-0.03, 3.551, -9.906], [-4.612, 6.224, -9.84], [0.013, 8.881, -9.734], [-3.086, 3.553, -9.734], [1.539, 6.197, -9.713], [4.641, 6.185, -9.681], [-1.563, 6.185, -9.678], [-0.011, 3.546, -7.926], [3.089, 3.546, -7.926], [-4.612, 6.221, -7.914], [0.006, 8.883, -7.852], [-3.079, 3.555, -7.852], [1.539, 6.209, -7.847], [4.625, 6.202, -7.826], [-1.547, 6.202, -7.824], [1.539, 4.418, -7.292], [-3.085, 7.11, -7.269], [0.011, 1.783, -7.27], [-4.612, 4.453, -7.249], [4.608, 4.425, -7.241], [-1.53, 4.425, -7.241], [0.0, 7.101, -7.239], [3.078, 7.1, -7.239], [0.007, 1.781, -5.359], [1.539, 4.427, -5.367], [-4.613, 4.447, -5.351], [-3.082, 7.108, -5.359], [4.609, 4.432, -5.347], [3.076, 7.103, -5.345], [-1.532, 4.432, -5.347], [0.001, 7.103, -5.345], [-4.613, 6.219, -4.727], [3.073, 3.55, -4.726], [-3.076, 3.552, -4.724], [-1.541, 6.214, -4.731], [0.002, 8.88, -4.724], [4.618, 6.215, -4.731], [0.004, 3.55, -4.726], [1.538, 6.207, -4.732], [-4.614, 6.215, -2.832], [3.076, 3.552, -2.832], [-3.076, 3.552, -2.832], [-1.538, 6.215, -2.832], [0.0, 8.879, -2.832], [4.614, 6.215, -2.832], [0.0, 3.552, -2.832], [1.538, 6.215, -2.832], [-3.076, 5.327, -2.209], [-1.538, 7.991, -2.209], [-1.538, 2.664, -2.209], [0.0, 5.327, -2.209], [1.538, 7.991, -2.209], [0.0, 0.0, -2.209], [1.538, 2.664, -2.209], [3.076, 5.327, -2.209], [-3.076, 5.327, -0.315], [-1.538, 7.991, -0.315], [-1.538, 2.664, -0.315], [0.0, 5.327, -0.315], [1.538, 7.991, -0.315], [0.0, 0.0, -0.315], [1.538, 2.664, -0.315], [3.076, 5.327, -0.315], [-4.614, 6.215, 0.315], [3.076, 3.552, 0.315], [-3.076, 3.552, 0.315], [-1.538, 6.215, 0.315], [0.0, 8.879, 0.315], [4.614, 6.215, 0.315], [0.0, 3.552, 0.315], [1.538, 6.215, 0.315], [-4.614, 6.215, 2.203], [3.076, 3.552, 2.203], [-3.076, 3.552, 2.203], [-1.538, 6.215, 2.203], [0.0, 8.879, 2.203], [4.614, 6.215, 2.203], [0.0, 3.552, 2.203], [1.538, 6.215, 2.203], [0.0, 1.776, 2.826], [1.538, 4.44, 2.826], [-4.614, 4.44, 2.826], [-3.076, 7.103, 2.826], [4.614, 4.44, 2.826], [3.076, 7.103, 2.826], [-1.538, 4.44, 2.826], [0.0, 7.103, 2.826], [0.002, 1.773, 4.727], [1.538, 4.435, 4.726], [-4.615, 4.439, 4.726], [-3.078, 7.102, 4.725], [4.611, 4.434, 4.726], [3.075, 7.105, 4.725], [-1.539, 4.44, 4.727], [-0.005, 7.1, 4.727], [-4.61, 6.212, 5.354], [3.074, 3.548, 5.356], [-3.078, 3.558, 5.355], [-1.547, 6.212, 5.355], [-0.001, 8.875, 5.351], [4.612, 6.212, 5.344], [-0.001, 3.548, 5.351], [1.537, 6.214, 5.343], [1.539, 6.211, 7.231], [4.606, 6.208, 7.232], [-4.605, 6.217, 7.253], [-1.553, 6.217, 7.255], [-0.003, 8.867, 7.248], [-0.0, 3.54, 7.249], [-3.081, 3.563, 7.253], [3.073, 3.535, 7.26], [-0.01, 5.33, 7.831], [-6.145, 5.329, 7.835], [-1.556, 2.655, 7.841], [1.549, 7.982, 7.85], [3.071, 5.324, 7.856], [-1.536, 7.98, 7.872], [1.532, 2.65, 7.876], [-3.082, 5.332, 7.934], [-0.024, 5.286, 9.71], [0.02, 10.609, 9.716], [-1.561, 2.658, 9.731], [3.068, 5.27, 9.758], [1.554, 7.983, 9.745], [-1.532, 8.006, 9.797], [1.525, 2.68, 9.805], [-3.081, 5.31, 9.897], [-0.03, 3.544, 10.312], [4.63, 6.18, 10.315], [0.02, 8.872, 10.33], [1.512, 6.182, 10.336], [3.076, 3.534, 10.364], [-1.509, 6.21, 10.461], [-3.078, 3.526, 10.489], [-4.657, 6.213, 10.494], [5.033, 6.05, 12.137], [1.113, 5.974, 12.172], [-1.248, 6.649, 12.389], [1.224, 1.342, 12.429], [-1.131, 3.755, 12.411], [1.114, 9.037, 12.456], [3.084, 3.721, 12.724], [3.092, 6.758, 13.2], [-0.91, 8.165, 14.669], [-2.948, 3.083, 14.761], [-2.922, 5.966, 15.01], [5.185, 5.876, 15.08], [1.13, 5.972, 15.207], [-0.708, 3.552, 15.474], [3.162, 3.634, 15.607], [1.08, 9.014, 15.613], [-0.922, 5.102, 17.268], [-5.248, 5.282, 17.343], [3.437, 5.219, 17.382], [-0.882, 8.12, 17.787], [-3.01, 2.893, 17.754], [1.183, 2.889, 17.746], [-3.014, 5.856, 18.033], [1.188, 5.835, 18.081], [-0.885, 1.834, 19.684]]}}, {"contact_face": "(10-10)", "contact_strains_percent": [6.1, -2.3], "area_angstrom2": 57.4, "formula": "C63Si94Y16", "electron_barrier_eV": 2.03, "hole_barrier_eV": 1.11, "interface_energy_J_per_m2": 2.06, "rough_electron_barrier_at_the_opposite_face_eV": 1.66, "k_mesh": [4, 4, 1], "largest_force_eV_per_angstrom": 0.109, "relaxation_settled": true, "thickest_mixed_layer_angstrom": 0.0, "contact_atoms": 44, "contact_atoms_over_3.6_angstrom_from_the_semiconductors": 29, "structure_from_the_learned_potential": {"lattice_angstrom": [[6.152, 5.327, 0.0], [-7.689, 2.664, 0.0], [-3.103, -2.73, 39.685]], "species": ["Si", "Si", "Y", "Si", "Si", "Y", "Si", "Y", "Y", "Si", "Si", "Si", "Si", "Si", "Si", "Si", "Si", "Si", "Si", "Si", "Si", "C", "C", "C", "C", "C", "C", "C", "Si", "Si", "Si", "Si", "Si", "Si", "Si", "C", "C", "C", "C", "C", "C", "C", "Si", "Si", "Si", "Si", "Si", "Si", "Si", "C", "C", "C", "C", "C", "C", "C", "Si", "Si", "Si", "Si", "Si", "Si", "Si", "C", "C", "C", "C", "C", "C", "C", "Si", "Si", "Si", "Si", "Si", "Si", "Si", "C", "C", "C", "C", "C", "C", "C", "Si", "Si", "Si", "Si", "Si", "Si", "Si", "C", "C", "C", "C", "C", "C", "C", "Si", "Si", "Si", "Si", "Si", "Si", "Si", "C", "C", "C", "C", "C", "C", "C", "Si", "Si", "Si", "Si", "Si", "Si", "Si", "C", "C", "C", "C", "C", "C", "C", "Si", "Si", "Si", "Si", "Si", "Si", "Si", "C", "C", "C", "C", "C", "C", "C", "Si", "Si", "Si", "Si", "Y", "Y", "Si", "Si", "Y", "Si", "Y", "Si", "Si", "Y", "Y", "Si", "Si", "Si", "Si", "Si", "Si", "Y", "Y", "Y", "Y", "Si", "Si", "Si", "Si", "Y", "Y", "Si", "Si"], "cartesian_positions_angstrom": [[1.528, 3.543, -17.194], [-2.43, 4.697, -16.824], [0.057, 5.372, -15.444], [-7.488, 2.85, -14.999], [-3.507, 1.536, -15.188], [3.718, 3.982, -15.163], [1.161, 2.434, -15.066], [-1.344, 2.496, -13.542], [-5.155, 3.024, -13.28], [2.947, 5.617, -12.706], [-2.264, 7.593, -12.765], [1.551, 3.527, -12.856], [-2.64, 5.161, -12.779], [-0.127, 5.368, -12.64], [-1.529, 2.656, -10.458], [1.541, 2.715, -10.429], [3.07, 5.346, -10.355], [-3.042, 5.306, -10.411], [-1.592, 7.97, -10.391], [-4.59, 2.656, -10.416], [0.002, 5.347, -10.327], [-6.18, 3.57, -9.865], [3.095, 3.546, -9.798], [-1.542, 0.895, -9.746], [0.004, 3.552, -9.767], [-3.061, 3.544, -9.759], [-1.543, 6.223, -9.73], [1.537, 6.228, -9.726], [3.077, 3.55, -7.883], [-6.16, 3.559, -7.909], [-1.539, 0.891, -7.861], [-3.068, 3.55, -7.878], [0.004, 3.55, -7.873], [-1.543, 6.223, -7.85], [1.542, 6.222, -7.852], [-4.62, 4.437, -7.276], [0.003, 1.776, -7.256], [4.606, 4.44, -7.245], [1.541, 4.438, -7.253], [-0.002, 7.119, -7.257], [-1.534, 4.441, -7.249], [-3.072, 1.781, -7.242], [0.003, 1.776, -5.354], [1.54, 4.44, -5.354], [-4.616, 4.44, -5.363], [4.61, 4.44, -5.349], [-3.074, 1.78, -5.35], [-1.536, 4.44, -5.352], [0.0, 7.112, -5.354], [-6.15, 3.555, -4.722], [3.074, 3.55, -4.724], [-3.078, 3.556, -4.724], [-1.537, 6.218, -4.724], [-1.537, 0.889, -4.722], [0.001, 3.552, -4.723], [1.537, 6.217, -4.724], [-6.152, 3.552, -2.832], [3.076, 3.552, -2.832], [-3.076, 3.552, -2.832], [-1.538, 6.215, -2.832], [-1.538, 0.888, -2.832], [0.0, 3.552, -2.832], [1.538, 6.215, -2.832], [-4.614, 2.664, -2.209], [-3.076, 5.327, -2.209], [-1.538, 2.664, -2.209], [0.0, 5.327, -2.209], [0.0, 0.0, -2.209], [1.538, 2.664, -2.209], [3.076, 5.327, -2.209], [-4.614, 2.664, -0.315], [-3.076, 5.327, -0.315], [-1.538, 2.664, -0.315], [0.0, 5.327, -0.315], [0.0, 0.0, -0.315], [1.538, 2.664, -0.315], [3.076, 5.327, -0.315], [-6.152, 3.552, 0.315], [3.076, 3.552, 0.315], [-3.076, 3.552, 0.315], [-1.538, 6.215, 0.315], [-1.538, 0.888, 0.315], [0.0, 3.552, 0.315], [1.538, 6.215, 0.315], [-6.152, 3.552, 2.203], [3.076, 3.552, 2.203], [-3.076, 3.552, 2.203], [-1.538, 6.215, 2.203], [-1.538, 0.888, 2.203], [0.0, 3.552, 2.203], [1.538, 6.215, 2.203], [0.0, 1.776, 2.826], [1.538, 4.44, 2.826], [-4.614, 4.44, 2.826], [4.614, 4.44, 2.826], [-3.076, 1.776, 2.826], [-1.538, 4.44, 2.826], [0.0, 7.103, 2.826], [-0.002, 1.771, 4.726], [1.539, 4.44, 4.722], [-4.614, 4.442, 4.728], [4.611, 4.44, 4.724], [-3.075, 1.775, 4.721], [-1.538, 4.437, 4.722], [0.004, 7.105, 4.727], [-6.152, 3.554, 5.36], [3.072, 3.558, 5.361], [-3.076, 3.548, 5.349], [-1.537, 6.215, 5.344], [-1.545, 0.884, 5.36], [0.003, 3.548, 5.348], [1.546, 6.213, 5.356], [-1.547, 6.216, 7.23], [0.009, 3.541, 7.235], [-3.079, 3.537, 7.242], [1.554, 6.213, 7.25], [3.07, 3.561, 7.259], [-1.546, 0.885, 7.258], [-6.154, 3.551, 7.26], [0.009, 5.325, 7.823], [-3.088, 5.317, 7.829], [-0.013, -0.001, 7.852], [-1.525, 2.662, 7.856], [-4.62, 2.652, 7.865], [1.543, 2.67, 7.893], [3.077, 5.326, 7.944], [0.014, 5.326, 9.688], [-3.087, 5.248, 9.713], [-0.026, 0.023, 9.755], [-1.532, 2.654, 9.765], [-4.64, 2.698, 9.782], [1.552, 2.639, 9.815], [3.122, 5.343, 9.906], [-1.56, 6.177, 10.232], [-3.074, 3.52, 10.34], [-6.179, 3.54, 10.374], [0.023, 3.586, 10.389], [3.122, 3.51, 10.458], [1.515, 6.24, 10.446], [-1.505, 0.928, 10.504], [-1.606, 5.9, 12.048], [-0.157, 3.932, 12.295], [0.846, 6.14, 12.26], [3.434, 3.39, 12.348], [-2.877, 2.539, 12.517], [0.557, 1.008, 12.578], [-4.632, 4.385, 14.187], [-5.346, 2.064, 14.367], [1.93, 4.57, 14.564], [-1.575, 0.875, 14.627], [-2.06, 6.034, 14.749], [-0.449, 4.071, 16.273], [-4.338, 5.436, 16.422], [0.73, 1.252, 16.507], [-3.156, 2.627, 16.49], [0.343, 6.353, 16.496], [4.104, 5.059, 16.572], [-4.682, 4.385, 18.489], [-0.804, 3.13, 18.423], [-5.432, 2.143, 18.542], [-1.575, 0.916, 18.531], [1.856, 4.612, 18.523], [-1.996, 5.959, 18.511], [0.707, 1.292, 20.488], [-3.137, 2.627, 20.506], [-4.318, 5.456, 20.546], [-0.431, 4.238, 20.455], [4.155, 5.022, 20.483], [0.327, 6.462, 20.636], [1.881, 4.571, 22.502], [-2.056, 5.907, 22.506], [-4.773, 4.293, 22.563], [-0.77, 3.06, 22.445]]}, "structure_relaxed_in_r2scan": {"lattice_angstrom": [[6.152, 5.327, 0.0], [-7.689, 2.664, 0.0], [-3.141, -2.828, 39.702]], "species": ["Si", "Si", "Y", "Si", "Si", "Y", "Si", "Y", "Y", "Si", "Si", "Si", "Si", "Si", "Si", "Si", "Si", "Si", "Si", "Si", "Si", "C", "C", "C", "C", "C", "C", "C", "Si", "Si", "Si", "Si", "Si", "Si", "Si", "C", "C", "C", "C", "C", "C", "C", "Si", "Si", "Si", "Si", "Si", "Si", "Si", "C", "C", "C", "C", "C", "C", "C", "Si", "Si", "Si", "Si", "Si", "Si", "Si", "C", "C", "C", "C", "C", "C", "C", "Si", "Si", "Si", "Si", "Si", "Si", "Si", "C", "C", "C", "C", "C", "C", "C", "Si", "Si", "Si", "Si", "Si", "Si", "Si", "C", "C", "C", "C", "C", "C", "C", "Si", "Si", "Si", "Si", "Si", "Si", "Si", "C", "C", "C", "C", "C", "C", "C", "Si", "Si", "Si", "Si", "Si", "Si", "Si", "C", "C", "C", "C", "C", "C", "C", "Si", "Si", "Si", "Si", "Si", "Si", "Si", "C", "C", "C", "C", "C", "C", "C", "Si", "Si", "Si", "Si", "Y", "Y", "Si", "Si", "Y", "Si", "Y", "Si", "Si", "Y", "Y", "Si", "Si", "Si", "Si", "Si", "Si", "Y", "Y", "Y", "Y", "Si", "Si", "Si", "Si", "Y", "Y", "Si", "Si"], "cartesian_positions_angstrom": [[1.524, 3.57, -17.172], [-2.362, 4.817, -16.93], [0.06, 5.401, -15.452], [-7.457, 2.815, -14.927], [-3.514, 1.45, -15.166], [3.706, 4.0, -15.205], [1.134, 2.438, -15.068], [-1.345, 2.486, -13.536], [-5.051, 3.054, -13.343], [2.962, 5.607, -12.708], [-2.337, 7.591, -12.734], [1.488, 3.501, -12.84], [-2.602, 5.185, -12.79], [-0.13, 5.349, -12.638], [-1.529, 2.652, -10.5], [1.536, 2.704, -10.408], [3.069, 5.346, -10.342], [-3.044, 5.291, -10.392], [-1.595, 7.972, -10.364], [-4.605, 2.652, -10.479], [0.003, 5.331, -10.314], [-6.183, 3.562, -9.84], [3.097, 3.543, -9.794], [-1.549, 0.894, -9.735], [0.002, 3.548, -9.754], [-3.067, 3.533, -9.774], [-1.543, 6.214, -9.73], [1.534, 6.223, -9.732], [3.08, 3.547, -7.877], [-6.164, 3.557, -7.901], [-1.542, 0.893, -7.858], [-3.071, 3.542, -7.894], [-0.0, 3.545, -7.87], [-1.543, 6.217, -7.847], [1.539, 6.222, -7.858], [-4.617, 4.433, -7.272], [-0.001, 1.774, -7.244], [4.608, 4.439, -7.239], [1.541, 4.437, -7.25], [-0.003, 7.113, -7.253], [-1.539, 4.437, -7.248], [-3.077, 1.779, -7.24], [0.001, 1.775, -5.35], [1.54, 4.438, -5.354], [-4.617, 4.438, -5.363], [4.61, 4.438, -5.347], [-3.076, 1.778, -5.35], [-1.538, 4.438, -5.353], [-0.0, 7.109, -5.354], [-6.151, 3.553, -4.722], [3.075, 3.548, -4.723], [-3.078, 3.554, -4.724], [-1.537, 6.216, -4.724], [-1.538, 0.888, -4.721], [0.0, 3.552, -4.722], [1.536, 6.216, -4.724], [-6.152, 3.552, -2.832], [3.076, 3.552, -2.832], [-3.076, 3.552, -2.832], [-1.538, 6.215, -2.832], [-1.538, 0.888, -2.832], [0.0, 3.552, -2.832], [1.538, 6.215, -2.832], [-4.614, 2.664, -2.209], [-3.076, 5.327, -2.209], [-1.538, 2.664, -2.209], [0.0, 5.327, -2.209], [0.0, 0.0, -2.209], [1.538, 2.664, -2.209], [3.076, 5.327, -2.209], [-4.614, 2.664, -0.315], [-3.076, 5.327, -0.315], [-1.538, 2.664, -0.315], [0.0, 5.327, -0.315], [0.0, 0.0, -0.315], [1.538, 2.664, -0.315], [3.076, 5.327, -0.315], [-6.152, 3.552, 0.315], [3.076, 3.552, 0.315], [-3.076, 3.552, 0.315], [-1.538, 6.215, 0.315], [-1.538, 0.888, 0.315], [0.0, 3.552, 0.315], [1.538, 6.215, 0.315], [-6.152, 3.552, 2.203], [3.076, 3.552, 2.203], [-3.076, 3.552, 2.203], [-1.538, 6.215, 2.203], [-1.538, 0.888, 2.203], [0.0, 3.552, 2.203], [1.538, 6.215, 2.203], [0.0, 1.776, 2.826], [1.538, 4.44, 2.826], [-4.614, 4.44, 2.826], [4.614, 4.44, 2.826], [-3.076, 1.776, 2.826], [-1.538, 4.44, 2.826], [0.0, 7.103, 2.826], [-0.002, 1.774, 4.724], [1.538, 4.442, 4.72], [-4.615, 4.445, 4.727], [4.61, 4.443, 4.721], [-3.076, 1.778, 4.718], [-1.539, 4.439, 4.72], [0.004, 7.107, 4.726], [-6.152, 3.558, 5.359], [3.071, 3.561, 5.359], [-3.077, 3.55, 5.347], [-1.539, 6.218, 5.341], [-1.546, 0.888, 5.355], [0.002, 3.55, 5.346], [1.546, 6.216, 5.353], [-1.551, 6.224, 7.224], [0.008, 3.548, 7.231], [-3.081, 3.545, 7.237], [1.554, 6.222, 7.245], [3.068, 3.566, 7.255], [-1.546, 0.892, 7.25], [-6.153, 3.558, 7.256], [0.006, 5.334, 7.815], [-3.09, 5.324, 7.83], [-0.014, 0.006, 7.848], [-1.526, 2.67, 7.854], [-4.62, 2.659, 7.866], [1.541, 2.679, 7.895], [3.078, 5.333, 7.933], [0.006, 5.335, 9.668], [-3.09, 5.263, 9.706], [-0.028, 0.043, 9.742], [-1.537, 2.666, 9.754], [-4.64, 2.707, 9.778], [1.542, 2.65, 9.816], [3.122, 5.35, 9.884], [-1.56, 6.197, 10.229], [-3.075, 3.538, 10.342], [-6.18, 3.55, 10.371], [0.006, 3.606, 10.394], [3.119, 3.52, 10.462], [1.512, 6.237, 10.426], [-1.51, 0.942, 10.504], [-1.588, 5.942, 12.036], [-0.151, 3.947, 12.3], [0.906, 6.129, 12.233], [3.419, 3.426, 12.338], [-2.866, 2.53, 12.484], [0.57, 0.971, 12.561], [-4.636, 4.315, 14.171], [-5.388, 2.014, 14.386], [1.918, 4.557, 14.569], [-1.586, 0.829, 14.644], [-2.042, 6.0, 14.742], [-0.435, 4.077, 16.299], [-4.34, 5.383, 16.354], [0.721, 1.211, 16.586], [-3.17, 2.578, 16.534], [0.344, 6.37, 16.516], [4.12, 4.998, 16.571], [-4.659, 4.446, 18.499], [-0.763, 3.133, 18.44], [-5.443, 2.204, 18.535], [-1.584, 0.918, 18.53], [1.896, 4.65, 18.529], [-1.986, 5.968, 18.525], [0.71, 1.294, 20.543], [-3.127, 2.615, 20.513], [-4.306, 5.47, 20.591], [-0.427, 4.217, 20.492], [4.145, 5.032, 20.478], [0.336, 6.429, 20.585], [1.856, 4.514, 22.512], [-2.041, 5.851, 22.507], [-4.756, 4.31, 22.611], [-0.809, 3.009, 22.433]]}}], "notes_on_the_results": {"notes": ["the search could add or remove atoms at the chemical potentials given, as if from a reservoir, and the interface energy includes what that gained; had the two crystals been their only source, with pure elements left over, the same cells would give 1.96 J/m², or less if those elements reacted in turn"]}, "run_times": ["structure search with the learned potential PET-MAD, 2 runs (173 to 184 atoms): 817 to 1,051 s each on 16 vCPUs (AMD EPYC).", "r²SCAN relaxation in our DFT code, 2 runs (173 to 184 atoms): 69 to 139 s each on 16 vCPUs (AMD EPYC).", "r²SCAN single point in our DFT code (184 atoms): 276 s on 16 vCPUs (AMD EPYC).", "r²SCAN single point in our DFT code (173 atoms): 127 s on 16 vCPUs (AMD EPYC)."]}